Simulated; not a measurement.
{"formula": "C12H14BiBr5N2", "space_group": "P2_1/c", "property": "refractive index and optical absorption", "method": {"name": "r²SCAN with spin–orbit coupling, by independent particles, with the shift that would give HSE06's gap without the coupling, and without excitons, local fields or phonons", "program": "dft", "known_error": "In our tests it missed 15 measured gaps of compounds of Tl, Pb or Bi by 0.4 eV on average, mostly too low, and eight refractive indices were 4% too high."}, "notes": ["Each transition is smeared by 0.1 eV, which limits how well an onset is placed.", "Local fields would lower the index and the absorption most for light polarised perpendicular to its chains.", "The remaining notes are on the crystal's structure and ground state.", "Without spin–orbit coupling, the gap in r²SCAN+rVV10 of a compound of Pb, Bi or Po can be far wider than the real one, as it is in PbTe and Bi₂Te₃.", "With spin–orbit coupling a gap in r²SCAN+rVV10 is usually too narrow, so it needn't be nearer the real one than the gap without."], "structure": {"cell": {"a": 5.808, "b": 16.461, "c": 10.054, "beta": 101.89}, "sites": [["N", "4e", 0.4775, 0.2053, 0.4075], ["H", "4e", 0.2242, 0.2219, 0.5223], ["H", "4e", 0.2269, 0.0783, 0.5913], ["H", "4e", 0.2525, 0.5358, 0.1541], ["H", "4e", 0.2763, 0.6804, 0.2099], ["H", "4e", 0.2946, 0.1962, 0.805], ["H", "4e", 0.3917, 0.6933, 0.6791], ["H", "4e", 0.4811, 0.1723, 0.9632], ["Bi", "2a", 0, 0, 0], ["C", "4e", 0.3364, 0.1772, 0.4879], ["C", "4e", 0.3412, 0.0969, 0.5243], ["C", "4e", 0.371, 0.5732, 0.1102], ["C", "4e", 0.3814, 0.6545, 0.1432], ["C", "4e", 0.4651, 0.2083, 0.8711], ["C", "4e", 0.4926, 0.0427, 0.4779], ["Br", "2b", 0.5, 0, 0], ["Br", "4e", 0.0343, 0.1551, 0.1305], ["Br", "4e", 0.079, 0.5813, 0.7539]], "relaxed_in": "r²SCAN+rVV10", "starting_structure": "a measured one from the Crystallography Open Database"}, "values": {"refractive_index_at_long_wavelengths": 2.04, "electronic_permittivity": 4.17, "refractive_index_at_589_nm": 2.48, "refractive_index_at_589_nm_by_polarisation": {"nearly perpendicular to the ab plane": 2.06, "along b": 2.29, "at 7° from a": 3.08}, "birefringence_at_long_wavelengths": 0.254, "birefringence_at_589_nm": 1.018, "abbe_number": null, "onset_of_direct_absorption_at_1_per_μm_eV": 2.06, "onset_above_band_gap_eV": 0.0, "onset_of_direct_absorption_at_10_per_μm_eV": 2.08, "direct_absorption_at_589_nm_per_μm": 12, "efficiency_of_an_ideal_solar_cell_0.5_μm_thick_by_direct_absorption_percent": 20.9}, "ground_state": {"method": "r²SCAN+rVV10", "program": "dft", "energy_above_hull_meV_per_atom": 163, "magnetic_order": "none"}, "notes_on_the_results": {"notes": ["Every transition is moved up by 0.54 eV, which without the coupling would make the least direct gap 2.21 eV, as in HSE06. The coupling narrows r²SCAN's least direct gap by 0.16 eV, to 1.51 eV, which the shift makes 2.06 eV. It narrows r²SCAN's band gap by 0.16 eV, and the same change turns the 2.21 eV in HSE06 into 2.06 eV.", "The absorption at 589 nm is rough: near that height above the edge, a sum on this k-mesh without the coupling can give over three times the converged absorption.", "All polarisations reach 1 per μm together, at 2.06 eV.", "Up to 9 eV, the mean ε₂, smoothed by 0.1 eV, has 5 peaks, of which the lowest in energy and the most prominent are 2.2 at 2.1 eV, 1.5 at 2.6 eV, 5.3 at 4.4 eV and 3.6 at 5.9 eV.", "Light of 589 nm lies above the direct gap, so the index there is the real part of a complex one, which we haven't tested and which can change fast with the wavelength. The mean index doesn't rise from 656 nm to 486, where it is 2.36 and 2.34, so it has no Abbe number.", "The mean indices, the absorption, its onsets and the efficiency are from n and k averaged over the three principal polarisations, whose permittivities are the eigenvalues of the complex tensor. The electronic permittivity is the mean of those eigenvalues in the static limit, and so needn't be the mean index squared. At 589 nm the three polarisations have indices of 2.07, 2.29 and 3.08, and coefficients 4πk/λ of 2.0, 1.7 and 31 per μm. Where the polarisations differ much, a real film or powder can be far from their mean, depending on its grains' size and orientation.", "Sunlight (AM1.5G) offers 13.3 mA/cm² above the band gap of 2.06 eV, of which a film 500 nm thick on a mirror, with no reflection at its front, absorbs 12.9. With only the radiative loss of a perfect absorber with that gap, a film's efficiency would be 20.9%.", "Without the coupling, by the same functional and shift, absorption would reach 1 per μm at 2.40 eV, which is 0.19 eV above its band gap of 2.21 eV; the spread between polarisations would be 0.29 eV; the index at 589 nm would be 2.17; a film's efficiency would be 14.0%.", "HSE06's own gap with the coupling is 1.78 eV, where this spectrum takes 2.06."]}, "run_times": {"this_property": ["r²SCAN single point, 2 runs (68 atoms): 12 s (12 k-points) and 21 s (48 k-points) on 16 vCPUs (AMD EPYC).", "r²SCAN single point with band energies, 3 runs (68 atoms, 12 k-points): from 16 s (bands at 10 k-points) to 26 s (bands at 35 k-points) on 16 vCPUs (AMD EPYC), summing to 61 s.", "HSE06 single point with band energies (68 atoms, 6 k-points, bands at 6 k-points): 43 s on 32 vCPUs (AMD EPYC).", "r²SCAN+SOC single point with band energies (68 atoms, 12 k-points, with a search for the band edges over many further k-points): 51 s on 16 vCPUs (AMD EPYC).", "r²SCAN+SOC single point with independent-particle optics (68 atoms, 20 k-points, 160-point k-mesh for the optics, 646 bands): 15 min on 16 vCPUs (AMD EPYC).", "r²SCAN single point with independent-particle optics, 2 runs (68 atoms, 20 k-points, 323 bands): 68 s (k·p interpolation between the k-points) and 2.6 min (160-point k-mesh for the optics) on 16 vCPUs (AMD EPYC).", "Together these used 6.0 vCPU-hours."]}}